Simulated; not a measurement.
{"formula": "YAgZnF6", "space_group": "P-31c", "property": "Seebeck coefficient against doping and temperature", "of": {"carriers": "electrons"}, "method": {"name": "Boltzmann equation at a constant relaxation time, on HSE06's bands with spin–orbit coupling, as our own script fitted them to its levels and r²SCAN's", "program": "The DFT code and BoltzTraP2 26.3.1", "known_error": "In our only tests with gaps over 1 eV in r²SCAN, on three oxides and TiCoSb, whose gaps reach 2.2 eV, it fell short of all 14 measured coefficients, typically by a third. Our checks add no k-points between the lines that a note describes, so a value can occasionally be off by several times what they show, above all where many bands cross near an edge, as in a supercell."}, "notes": ["Each mass is that of one parabolic band with as many electrons and the same conductivity or Seebeck coefficient.", "The values without an axis are for grains of all orientations side by side.", "While one sign of carrier conducts, the coefficient depends on how the relaxation time changes with energy, and not on its length. The second set of values has scattering in proportion to the density of states, which in doped crystals missed measurements by more, nearly always falling short, and sometimes had the wrong sign.", "The highest power factor is sought among the dopings of 10¹⁷ to 10²¹ per cm³ that give the coefficient the carriers' own sign, and leave the Fermi level within 0.5 eV of the gap.", "Doping only moves the Fermi level in the static crystal's bands, which is crude at 10²¹ per cm³. Phonon drag and polarons are left out, and whether the crystal can be so doped or so heated isn't calculated.", "The remaining notes are on the crystal's structure and ground state.", "r²SCAN puts Cu's and Ag's filled d levels too high, so such a compound's gap is typically 1 to 2 eV too narrow, and can close."], "values": {"net_doping_per_cm3": [1e+18, 1e+19, 1e+20, 1e+21], "seebeck_coefficient_microvolt_per_K": {"300 K": [-418, -226, -75, null], "600 K": [-508, -312, -134, null], "900 K": [-561, -364, -178, null]}, "seebeck_coefficient_with_scattering_by_density_of_states_microvolt_per_K": {"300 K": [-374, -186, null, null], "600 K": [-462, -268, -99, null], "900 K": [-514, -318, -137, null]}, "seebeck_coefficient_by_axis_microvolt_per_K": {"a": {"300 K": [-418, -226, -75, null], "600 K": [-508, -312, -134, null], "900 K": [-561, -364, -178, null]}, "c": {"300 K": [null, null, null, null], "600 K": [-508, -312, -135, null], "900 K": [-562, -365, -178, null]}}, "conductivity_over_relaxation_time_1e18_per_ohm_m_s": {"300 K": [0.05, 0.5, 4.9, null], "600 K": [0.049, 0.49, 4.8, null], "900 K": [0.048, 0.48, 4.8, null]}, "conductivity_over_relaxation_time_by_axis_1e18_per_ohm_m_s": {"a": {"300 K": [0.051, 0.51, 5.0, null], "600 K": [0.05, 0.5, 4.9, null], "900 K": [0.049, 0.49, 4.8, null]}, "c": {"300 K": [null, null, 4.7, null], "600 K": [0.048, 0.47, 4.7, null], "900 K": [0.047, 0.47, 4.6, null]}}, "fermi_level_above_the_conduction_band_bottom_eV": {"300 K": [-0.06, 0.01, 0.13, null], "600 K": [-0.18, -0.05, 0.12, null], "900 K": [-0.31, -0.13, 0.09, null]}, "conductivity_mass_in_electron_masses": {"300 K": [0.56, 0.56, 0.58, null], "600 K": [0.57, 0.57, 0.58, null], "900 K": [0.58, 0.58, 0.59, null]}, "seebeck_mass_in_electron_masses": {"300 K": [0.56, 0.56, 0.56, null], "600 K": [0.56, 0.56, 0.56, null], "900 K": [0.56, 0.56, 0.57, null]}, "highest_power_factor_over_relaxation_time_1e10_W_per_m_K2_s": {"300 K": 3.1, "600 K": 8.7, "900 K": null}, "doping_at_that_power_factor_per_cm3": {"300 K": 4e+19, "600 K": 1e+20, "900 K": null}, "seebeck_coefficient_at_that_power_factor_microvolt_per_K": {"300 K": -133, "600 K": -130, "900 K": null}, "gap_of_these_bands_eV": 4.52}, "structure": {"cell": {"a": 5.696, "c": 9.61}, "sites": [["Ag", "2b", 0, 0, 0], ["Y", "2c", "1/3", "2/3", 0.25], ["Zn", "2d", "2/3", "1/3", 0.25], ["F", "12i", 0.0195, 0.3768, 0.637]], "relaxed_in": "r²SCAN", "starting_structure": "a calculated one from the Alexandria database"}, "ground_state": {"method": "r²SCAN", "program": "dft", "energy_above_hull_meV_per_atom": 118, "magnetic_order": "none"}, "notes_on_the_results": {"notes": ["The bands are r²SCAN's, corrected by a fit to HSE06's own levels at 36 k-points. Near the edges the fit misses a point that is left out of it by about 1 meV, on average.", "The bands have a gap of 4.52 eV, against a gap of 2.94 eV in r²SCAN with spin–orbit coupling.", "Within 0.3 eV of their bottom, the conduction bands have minima at Γ (one valley).", "The sums count the calculated bands' states within 1.2 eV of the band edges, with BoltzTraP2's limit on the Fermi function's argument (fd._FD_XMAX) set to 60. For the second set, our script finds the mean squared velocity at each energy in bins of 0.005 meV, on up to eight randomly shifted k-meshes.", "BoltzTraP2 interpolated the bands from 150 k-points that symmetry leaves distinct, and misses further points near the edges by about 1 meV. The crystal's lattice planes lie up to 9.6 Å apart, so each k-point near a band edge was put on a line of 16 across the zone, at right angles to those planes. As a check, the sums were repeated with lines of half as many, and with a Fourier series that is smoother from one line to the next, each time with other random shifts. That changes the given tables of Seebeck coefficients and conductivities by 5% or less, with a coefficient's size taken as at least 86 μV/K and at most 500. Any that it changes by over 5%, or doesn't give, is null, as is an axis's coefficient wherever its conductivity is. So is any mass or power factor that rests on one, or itself changes by over 10%, or whose best doping isn't settled.", "A Seebeck coefficient is also null where the Fermi level would lie over 0.5 eV beyond the gap, which wasn't calculated."]}, "run_times": {"this_property": ["r²SCAN+SOC single point with band energies, 3 runs (18 atoms, 48 k-points): from 15 s (bands at 28 k-points) to 35 s (bands at 48 k-points) on 16 vCPUs (Intel Xeon), summing to 66 s.", "Gaussian-process model of a hybrid's correction to the bands, 3 runs: 2 to 3 s each on 4 vCPUs (Intel Xeon), summing to 7 s.", "HSE06+SOC single point with band energies, 3 runs (18 atoms, 18 k-points, light settings): from 93 s (bands at 9 k-points) to 2.4 min (bands at 12 k-points) on 32 vCPUs (Intel Xeon), summing to 5.8 min.", "r²SCAN+SOC single point with band energies, 2 runs (18 atoms, 48 k-points, bands at 56 k-points): 45 to 47 s each on 16 vCPUs (Intel Xeon).", "BoltzTraP2, band interpolation and Boltzmann transport, 3 runs (18 atoms, 12 bands): from 26 s to 34 s (both of those: 150 irreducible k-points) on 4 vCPUs (AMD EPYC), summing to 89 s.", "BoltzTraP2, band interpolation and search for valleys (18 atoms, 12 bands, 44 irreducible k-points): 4 s on 4 vCPUs (AMD EPYC).", "Together these used 3.9 vCPU-hours."]}}